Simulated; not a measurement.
{"formula": "Sr2NbO4", "space_group": "I4/mmm", "property": "electric field gradients and quadrupole couplings", "method": {"name": "r²SCAN", "program": "dft", "known_error": "In our tests on 74 crystals, none a known magnet or with a U, 83 quadrupole couplings lay typically 10% from the measured ones, but small ones can be far off, and in four salts with nearly degenerate d orbitals Fe's Mössbauer splittings were mostly 1.6 to 3 times too large."}, "notes": ["The gradients are for atoms at rest. Vzz is the tensor's principal value of largest size. A coupling is the size of eQVzz/h, for the isotope's tabulated quadrupole moment Q (Stone, IAEA, INDC(NDS)-0833, 2021). A site's number counts its element's sites in the structure's order.", "The gradients are those of the magnetic state, whose order, uneven filling of the orbitals or slight distortion can give a site a gradient or an asymmetry that the structure's symmetry forbids. Where it makes a site's atoms differ, the largest is given. An NQR line leaves out the hyperfine field of that order, which would split it.", "The remaining notes are on the crystal's structure and ground state.", "Without a U, r²SCAN can turn an insulating oxide or halide with moments into a metal.", "r²SCAN can give a metal moments that are too large, or that the real one lacks, and can choose the wrong order."], "caution": "Some of these results are doubtful; see the notes after them.", "structure": {"cell": {"a": 4.006, "c": 12.738}, "sites": [["Sr", "4e", 0, 0, 0.3532], ["Nb", "2a", 0, 0, 0], ["O", "4c", 0, 0.5, 0], ["O", "4e", 0, 0, 0.1635]], "relaxed_in": "r²SCAN", "starting_structure": "a calculated one from the Alexandria database"}, "values": {"sites": {"Sr": {"Vzz_1e21_V_per_m2": -5.92, "asymmetry": 0.0, "isotope": "87Sr", "quadrupole_coupling_size_MHz": 43.7, "highest_NQR_line_MHz": 7.28}, "Nb": {"Vzz_1e21_V_per_m2": 3.89, "asymmetry": 0.0, "Vzz_axis": "along c (towards a neighbouring O)", "isotope": "93Nb", "quadrupole_coupling_size_MHz": 30.1, "highest_NQR_line_MHz": 5.01}, "O1": {"Vzz_1e21_V_per_m2": -0.54, "asymmetry": 0.32, "isotope": "17O", "quadrupole_coupling_size_MHz": 0.333, "highest_NQR_line_MHz": 0.098}, "O2": {"Vzz_1e21_V_per_m2": -1.05, "asymmetry": 0.0, "isotope": "17O", "quadrupole_coupling_size_MHz": 0.653, "highest_NQR_line_MHz": 0.196}}}, "ground_state": {"method": "r²SCAN", "program": "dft", "energy_above_hull_meV_per_atom": 28, "magnetic_order": "antiferromagnetic"}, "notes_on_the_results": {"notes": ["By Löwdin's projections, Nb's d orbitals hold 3.38 electrons, and dxy + dx²−y² − (dxz + dyz)/2 − dz² is +0.06, with z along the axis of Vzz. These counts move charge from anions to cations, so they compare only between sites with like neighbours, and to about 0.03 electron. A positive imbalance makes Vzz more positive, but uneven p orbitals, which aren't counted, often outweigh it.", "At Sr, O1 and O2, a coarser mesh of k-points may change the gradient by up to a quarter, or by 0.04 × 10²¹ V/m² where it is small."]}, "run_times": {"this_property": ["r²SCAN single point with electric field gradients, 2 runs (14 atoms, spin-polarised): 10 s (432 k-points) and 18 s (968 k-points) on 16 vCPUs (AMD EPYC).", "r²SCAN single point (14 atoms, 432 k-points, spin-polarised): 14 s on 16 vCPUs (AMD EPYC).", "Together these used 11 vCPU-minutes."]}}